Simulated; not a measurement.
{"title": "Diffusion of In through NbC, by Nb vacancies", "series": ["Guests in NbC, on the Nb site", "In in conducting carbides, on a metal's site"], "method": "Plane-wave PAW DFT in our DFT code, in a neutral periodic cell of the ideal crystal, of fixed size, at 0 K, with no zero-point energy or spin–orbit coupling. The learned potentials PET-MAD-S 1.6 and PET-OMat-S 1.0 proposed starting structures, and give none of the values. r²SCAN relaxed them with quicker settings: a 2×2×2 k-mesh, a smearing of 0.2 eV, coarser grids, larger cores for a host's late metals, and plane waves that fade out around 390 eV. r²SCAN's energies are single points at those structures, on a 5×5×5 mesh (interpolated from a coarser one) with that cutoff at 390 eV and a search for lower electronic and magnetic states, and are extrapolated from a smearing of 0.1 eV to none. PBEsol, RPBE and optB86b-vdW gave single points on the coarse mesh, with spin only where r²SCAN has moments and with those structures stretched to each one's own lattice, and take r²SCAN's correction for the mesh.", "search": "As the barrier was high, each potential led a search of its own. In the one that is kept, the potential found 37 forms and tried 239 paths between them. Over both, r²SCAN made 68 relaxations, screened the saddles that could matter by single points, and made 70 climbing-image elastic bands, from bent starts. No saddle's vibrations were calculated. The search allows one vacancy, within 5.8 Å of the guest, and at most one host atom on a wrong site, so it leaves out clusters of vacancies. This is diffusion through the perfect lattice, while in a real film grain boundaries are often much faster.", "definitions": "The migration barrier is the highest saddle of the lowest path found on which the guest can travel without end, over the defect's lowest form. The pair has to travel as a whole, so the vacancy must also get round the guest, or leave it and come back. A binding energy is positive where the two attract. The activation energies are the highest saddle over the lone guest on its site, with and without the cost of making the vacancy, and hold at low temperature while few guests are paired. But where a vacancy costs less than the binding energy, most guests on these sites are paired in equilibrium, so the one with equilibrium vacancies counts from the pair, and equals the migration barrier. Clusters aren't allowed for. A guest that prefers another sort of site has to pay that difference too. A removed host atom goes to a reservoir at either of two limits. Each is where the host meets that pure element (body-centred cubic Nb; diamond) or, if that comes first, where the other element's vacancies cost nothing. Each method has its own limits, which are named as in r²SCAN. These are outer bounds, which ignore antisites, the host's other compounds and any that the guest would form. A relaxation volume is by how much the defect would swell a free crystal, and directions are on the conventional cell's three axes.", "known_errors": "Against measurements, the main method's activation energies with equilibrium vacancies, taken at a pure element's chemical potential or midway between the two and not at these records' narrower limits, were 51% off on average (2.25 eV, and at worst 101% too high, for Mo in MoSi₂) for 10 cases in TiC, ZrC, NbC, NiAl, MoSi₂, TiSi₂, CoSi₂ and TiN, and 9 were too high. That misses our mark for the values. The other functionals erred alike. The cell's size and the search's limits explain a part. The rest, which wasn't tested, is probably that real samples are off stoichiometry, and diffuse by clusters of defects or along boundaries. So diffusion in a real film may be many decades faster. The barrier wasn't checked apart from the other terms. In tests, a final mesh 1.6 times as dense moved 9 barriers by 0.01 eV on average (0.4% of their size, and 0.03 eV at most), and 21 vacancies' formation energies by 0.03 eV on average (1.4% of their size, and 0.13 eV at most). Cells of twice the size moved 14 barriers by 0.09 eV on average (3.0% of their size, and 0.39 eV at most), and 12 vacancies' formation energies by 0.07 eV on average (2.3% of their size, and 0.29 eV at most). VASP in our DFT code's place moved 7 barriers by 0.01 eV on average (0.3% of their size, and 0.02 eV at most), and 4 vacancies' formation energies by 0.01 eV on average (0.3% of their size, and 0.02 eV at most). The search can miss a lower path or form. Of 53 routes that a test searched again, twice as hard and with other potentials, 4 ended with a saddle or a resting form over 0.1 eV lower, and 2 with one that much higher, by up to 23% of the barrier. Binding energies are less sure in proportion. The denser mesh moved 7 of them by 0.03 eV on average (9% of their size, and 0.06 eV at most), and the larger cells moved 10 by 0.04 eV (10%, and 0.14 eV at most).", "host": {"name": "NbC", "structure": "rock salt", "space_group": "Fm-3m (225)", "r²SCAN lattice constants, Å": [4.482, 4.482, 4.482], "r²SCAN bulk modulus, GPa": 311, "supercell": "128 sites, at least 12.68 Å from their images", "formation energy, eV per atom": {"r²SCAN": -0.69, "PBEsol": -0.63, "RPBE": -0.61, "optB86b-vdW": -0.65}, "r²SCAN mean Bader charges, e": {"Nb": 1.85, "C": -1.85}, "r²SCAN chemical potentials, in eV from the pure elements'": {"Nb-rich (where C vacancies cost nothing)": {"Nb": -1.32, "C": -0.06}, "C-rich": {"Nb": -1.38, "C": 0.0}}}, "values": {"migration barrier, eV": {"r²SCAN": 3.88, "PBEsol": 3.66, "RPBE": 3.41, "optB86b-vdW": 3.77}, "vacancy's formation energy, eV": {"against pure Nb": {"r²SCAN": 4.43, "PBEsol": 4.94, "RPBE": 4.22, "optB86b-vdW": 4.68}, "Nb-rich (where C vacancies cost nothing)": {"r²SCAN": 3.11, "optB86b-vdW": 3.5}, "C-rich": {"r²SCAN": 3.04, "optB86b-vdW": 3.38}}, "activation energy with equilibrium vacancies, eV": {"Nb-rich (where C vacancies cost nothing)": {"r²SCAN": 7.09, "optB86b-vdW": 7.41}, "C-rich": {"r²SCAN": 7.03, "optB86b-vdW": 7.28}}, "binding energy of the lowest pair, eV": {"r²SCAN": -0.1, "PBEsol": -0.14, "RPBE": -0.13, "optB86b-vdW": -0.14}, "activation energy at a fixed concentration of vacancies, eV": {"r²SCAN": 3.98, "PBEsol": 3.8, "RPBE": 3.53, "optB86b-vdW": 3.91}, "r²SCAN binding energy of a pair 5.49 Å apart, eV": -0.1, "the path's highest hop that moves the guest": {"in which": "the guest moves 1.56 Å", "its top over the lowest pair, eV": {"r²SCAN": 2.24, "PBEsol": 1.86, "RPBE": 1.77, "optB86b-vdW": 1.93}}, "directions": "That barrier is for travel in all three dimensions.", "agreement": "r²SCAN, PBEsol, RPBE and optB86b-vdW put the migration barrier from 3.41 to 3.88 eV, a spread of 12% of r²SCAN's value."}, "rates": {"about": "Each is log₁₀ of a rate in s⁻¹, as ν exp(−E/kT) with that functional's energy. ν is 13 THz, the frequency in a sine-shaped well of the limiting hop's r²SCAN height, length and mass. That leaves out the entropy and the number of equivalent hops, which can add two or more decades, and an error of 0.1 eV is 0.75 decades at 400 °C.", "one pair's passages over the highest saddle": {"100 °C": {"r²SCAN": -39.3, "PBEsol": -36.3, "RPBE": -32.9, "optB86b-vdW": -37.8}, "400 °C": {"r²SCAN": -16.0, "PBEsol": -14.3, "RPBE": -12.4, "optB86b-vdW": -15.1}, "800 °C": {"r²SCAN": -5.1, "PBEsol": -4.1, "RPBE": -2.9, "optB86b-vdW": -4.6}}}, "the lowest form, in r²SCAN": {"form": "The guest is on a site of Nb, 0.01 Å from its centre. Empty site: Nb (5.5 Å from the guest).", "guest's nearest atoms' distances, Å": {"C": [2.31, 2.31, 2.31, 2.31, 2.32, 2.32]}, "guest's Bader charge, e": 1.5, "guest's Bader volume, Å³": 11.4, "guest's moment, μB": 0.0, "relaxation volume, Å³": 1.1, "atoms around the guest (x y z from it, Å)": "C 0.00 2.31 0.00; C 2.31 0.00 0.00; C 0.00 0.00 2.31; C -0.01 -0.01 -2.31; C -2.32 0.00 -0.01; C 0.00 -2.32 -0.01; Nb 2.25 0.00 -2.26; Nb 2.26 2.26 -0.05; Nb 0.00 2.25 -2.26; Nb 2.25 -2.27 -0.01; Nb -2.27 2.25 -0.01; Nb -2.26 -2.26 0.01; Nb -0.02 -2.25 2.28; Nb -2.25 -0.02 2.28; Nb -2.26 0.00 -2.27; Nb 0.00 -2.26 -2.27; Nb 0.05 2.23 2.31; Nb 2.23 0.04 2.30"}, "the highest saddle, in r²SCAN": {"on a hop in which": "an atom of C moves 1.51 Å", "that atom's nearest atoms' distances, Å": {"C": [1.38, 1.41]}, "guest's nearest atoms' distances, Å": {"C": [2.31, 2.34, 2.37, 2.39, 2.71, 2.73], "Nb": [2.97]}, "guest's Bader charge, e": 0.81, "guest's Bader volume, Å³": 16.5, "guest's moment, μB": 0.0, "relaxation volume, Å³": 11.3, "atoms around the guest (x y z from it, Å)": "C -0.48 -2.26 0.02; C -0.48 0.08 -2.29; C -0.39 2.34 0.15; C -0.51 0.07 2.33; C 0.61 2.40 1.11; C -2.73 0.08 0.02; Nb 1.82 -2.35 0.00; Nb 1.82 0.07 -2.41; Nb 1.81 0.00 2.44; Nb -0.45 -2.19 -2.24; Nb -0.48 -2.17 2.28; Nb 2.10 2.50 -0.22; Nb -0.48 2.32 -2.27; Nb -2.70 -2.11 0.02; Nb -2.70 0.07 -2.17; C 1.63 2.25 2.07"}, "path": {"about": "Energies here are r²SCAN's with the quicker settings, over form A, which is the lowest with the final ones. These hops can be repeated without end, and each round advances the guest by 1.58 Å along [0 1 -1] on average.", "forms": {"A": {"energy, eV": 0.0, "form": "The guest is on a site of Nb, 0.01 Å from its centre. Empty site: Nb (5.5 Å from the guest)."}, "B": {"energy, eV": 0.03, "form": "The guest is on a site of Nb, 0.02 Å from its centre. Empty site: Nb (4.5 Å from the guest)."}, "C": {"energy, eV": 3.02, "form": "The guest is on a site of Nb, 0.39 Å from its centre. Empty or shared sites: C (2.3 Å from the guest), Nb (4.5 Å from the guest). An atom of C (2.1 Å from the guest) lies off the sites, 1.43 Å from an atom of C."}, "D": {"energy, eV": 2.83, "form": "The guest is on a site of Nb, 0.32 Å from its centre. Empty or shared sites: C (2.0 Å from the guest), Nb (4.2 Å from the guest). An atom of C (2.3 Å from the guest) lies off the sites, 1.48 Å from an atom of C."}, "E": {"energy, eV": 2.8, "form": "The guest is on a site of Nb, 0.35 Å from its centre. Empty or shared sites: C (1.9 Å from the guest), Nb (4.1 Å from the guest). An atom of C (2.3 Å from the guest) lies off the sites, 1.4 Å from an atom of C."}, "F": {"energy, eV": 3.42, "form": "The guest is on a site of Nb, 0.53 Å from its centre. Empty or shared sites: C (1.7 Å from the guest), Nb (3.9 Å from the guest). An atom of C (3.0 Å from the guest) lies off the sites, 1.45 Å from an atom of C."}, "G": {"energy, eV": 3.45, "form": "The guest is on a site of Nb, 0.52 Å from its centre. Empty or shared sites: C (1.7 Å from the guest), Nb (4.0 Å from the guest). An atom of C (3.2 Å from the guest) lies off the sites, 1.37 Å from an atom of C."}, "H": {"energy, eV": 3.28, "form": "The guest is on a site of Nb, 0.42 Å from its centre. Empty or shared sites: C (1.8 Å from the guest), Nb (4.1 Å from the guest). An atom of C (3.4 Å from the guest) lies off the sites, 1.45 Å from an atom of C."}, "I": {"energy, eV": 3.48, "form": "The guest is on a site of Nb, 0.35 Å from its centre. Empty or shared sites: C (1.9 Å from the guest), Nb (2.9 Å from the guest), Nb (4.1 Å from the guest). An atom of Nb (2.9 Å from the guest) lies off the sites, 1.98 Å from an atom of C. An atom of C (3.2 Å from the guest) lies off the sites, 1.51 Å from an atom of C."}, "J": {"energy, eV": 0.23, "form": "The guest is on a site of Nb, 0.56 Å from its centre. Empty or shared sites: C (1.7 Å from the guest), Nb (2.7 Å from the guest). An atom of C (3.0 Å from the guest) lies off the sites, 1.48 Å from an atom of C."}, "K": {"energy, eV": 0.41, "form": "The guest is on a site of Nb, 0.62 Å from its centre. Empty or shared sites: C (1.6 Å from the guest), Nb (2.7 Å from the guest). An atom of C (3.1 Å from the guest) lies off the sites, 1.34 Å from an atom of C."}, "L": {"energy, eV": 1.68, "form": "The guest lies off the sites, 1.17 Å from the nearest. Empty or shared sites: Nb (1.2 Å from the guest), C (1.3 Å from the guest), Nb (2.1 Å from the guest). An atom of C (2.2 Å from the guest) lies off the sites, 1.3 Å from an atom of C."}, "M": {"energy, eV": 0.55, "form": "The guest lies off the sites, 0.87 Å from the nearest. Empty or shared sites: Nb (0.9 Å from the guest), C (1.5 Å from the guest), Nb (2.4 Å from the guest). An atom of C (3.5 Å from the guest) lies off the sites, 1.34 Å from an atom of C."}, "N": {"energy, eV": 0.27, "form": "The guest lies off the sites, 0.77 Å from the nearest. Empty or shared sites: Nb (0.8 Å from the guest), C (1.5 Å from the guest), Nb (2.5 Å from the guest). An atom of C (3.3 Å from the guest) lies off the sites, 1.49 Å from an atom of C."}, "O": {"energy, eV": 0.34, "form": "The guest is on a site of Nb, 0.6 Å from its centre. Empty or shared sites: C (1.7 Å from the guest), Nb (2.7 Å from the guest). An atom of C (3.1 Å from the guest) lies off the sites, 1.39 Å from an atom of C."}, "P": {"energy, eV": 0.06, "form": "The guest is on a site of Nb, 0.17 Å from its centre. Empty site: Nb (3.0 Å from the guest)."}}, "hops": [{"from": "B", "to": "C", "in which": "an atom of C moves 1.91 Å", "top, eV": 3.66}, {"from": "C", "to": "D", "in which": "an atom of C moves 0.66 Å", "top, eV": 3.15}, {"from": "D", "to": "E", "in which": "an atom of C moves 0.44 Å and an atom of C moves 0.43 Å", "top, eV": 2.99}, {"from": "E", "to": "F", "in which": "an atom of C moves 1.51 Å", "top, eV": 3.69}, {"from": "F", "to": "G", "in which": "an atom of C moves 0.48 Å", "top, eV": 3.62}, {"from": "G", "to": "H", "in which": "an atom of C moves 0.48 Å", "top, eV": 3.56}, {"from": "H", "to": "I", "in which": "an atom of C moves 0.5 Å, an atom of C moves 0.45 Å and an atom of Nb moves 0.41 Å", "top, eV": 3.61}, {"from": "I", "to": "J", "in which": "an atom of Nb moves 2.42 Å", "top, eV": 3.56}, {"from": "J", "to": "K", "in which": "an atom of C moves 0.63 Å and an atom of C moves 0.59 Å", "top, eV": 0.67}, {"from": "K", "to": "L", "in which": "the guest moves 1.56 Å", "top, eV": 2.07}, {"from": "L", "to": "M", "in which": "the guest moves 1.28 Å", "top, eV": 1.72}, {"from": "M", "to": "N", "in which": "an atom of C moves 0.66 Å and an atom of C moves 0.53 Å", "top, eV": 0.72}, {"from": "N", "to": "O", "in which": "an atom of C moves 1.06 Å", "top, eV": 0.69}, {"from": "O", "to": "P", "in which": "an atom of C moves 2.16 Å", "top, eV": 2.77}, {"from": "P", "to": "P", "in which": "the guest moves 2.82 Å", "top, eV": 1.47}, {"from": "P", "to": "O", "in which": "an atom of C moves 2.16 Å", "top, eV": 2.77}, {"from": "O", "to": "N", "in which": "an atom of C moves 1.06 Å", "top, eV": 0.69}, {"from": "N", "to": "M", "in which": "an atom of C moves 0.66 Å and an atom of C moves 0.53 Å", "top, eV": 0.72}, {"from": "M", "to": "L", "in which": "the guest moves 1.28 Å", "top, eV": 1.72}, {"from": "L", "to": "K", "in which": "the guest moves 1.56 Å", "top, eV": 2.07}, {"from": "K", "to": "J", "in which": "an atom of C moves 0.63 Å and an atom of C moves 0.59 Å", "top, eV": 0.67}, {"from": "J", "to": "I", "in which": "an atom of Nb moves 2.42 Å", "top, eV": 3.56}, {"from": "I", "to": "H", "in which": "an atom of C moves 0.5 Å, an atom of C moves 0.45 Å and an atom of Nb moves 0.41 Å", "top, eV": 3.61}, {"from": "H", "to": "G", "in which": "an atom of C moves 0.48 Å", "top, eV": 3.56}, {"from": "G", "to": "F", "in which": "an atom of C moves 0.48 Å", "top, eV": 3.62}, {"from": "F", "to": "E", "in which": "an atom of C moves 1.51 Å", "top, eV": 3.69}, {"from": "E", "to": "D", "in which": "an atom of C moves 0.44 Å and an atom of C moves 0.43 Å", "top, eV": 2.99}, {"from": "D", "to": "C", "in which": "an atom of C moves 0.66 Å", "top, eV": 3.15}, {"from": "C", "to": "B", "in which": "an atom of C moves 1.91 Å", "top, eV": 3.66}]}, "notes_on_the_results": {"doubts": ["In PBEsol and RPBE, unlike r²SCAN, this ideal crystal would gain by forming vacancies or its elements at any chemical potentials, so they have no values at the limits. In PBEsol that may come only from a slight distortion of the perfect supercell."]}, "run_times": ["r²SCAN relaxation of the perfect supercell, in our DFT code (128 atoms): 99 s on 16 vCPUs (AMD EPYC).", "r²SCAN single points at the full cutoff, on the fine mesh with a search for lower electronic states, and on the coarse mesh, in our DFT code, 2 runs (127 to 128 atoms): 658 to 736 s each on 16 vCPUs (AMD EPYC).", "single points in PBEsol, RPBE, optB86b-vdW, in our DFT code, 2 runs (127 to 128 atoms): 96 s each on 8 vCPUs (AMD EPYC).", "relaxations of a reference crystal or molecule in each functional, in our DFT code, 8 runs (1 to 8 atoms): 4 to 25 s each on 8 vCPUs (AMD EPYC).", "a search for forms and paths with the learned potential PET-OMat-S 1.0, which only proposes structures (127 atoms): 2,612 s on 8 vCPUs (Intel Xeon).", "a stretch of the search for the lowest path, which is many r²SCAN relaxations and elastic bands, in our DFT code, 2 runs (127 atoms): 603 to 921 s each on one H100.", "a search for forms and paths with the learned potential PET-MAD-S 1.6, which only proposes structures (127 atoms): 3,577 s on 8 vCPUs (Intel Xeon).", "r²SCAN single points at the full cutoff, on the fine mesh with a search for lower electronic states, and on the coarse mesh, in our DFT code, 10 runs (127 to 128 atoms): 26 to 38 s each on one H100.", "single points in PBEsol, RPBE, optB86b-vdW, in our DFT code, 2 runs (127 to 128 atoms): 10 to 41 s each on one H100.", "a search for single sites' forms with the learned potential PET-OMat-S 1.0, which only proposes structures, 2 runs (127 to 128 atoms): 88 to 439 s each on 4 vCPUs (AMD EPYC).", "r²SCAN relaxations of one site, in our DFT code, 2 runs (127 to 128 atoms): 155 to 807 s each on 8 vCPUs (AMD EPYC, AMD EPYC 9755)."]}